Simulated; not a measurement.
{"formula": "SrCu(HF2)F4", "space_group": "P-1", "property": "orbital make-up of the electronic states", "method": {"name": "r²SCAN, with Löwdin's projections of the states", "program": "our DFT code", "known_error": "In our tests on 61 crystals, our DFT code and VASP agreed within 0.05 eV on a centre and 1 point on a share nine times in ten, but another choice of orbitals often changes a share by 10 to 60% of itself, and typically moves a centre by 0.1 eV, or by 0.3 for an early metal's d and 0.7 for a metal's p."}, "notes": ["Our DFT code projects the states on free atoms' orbitals, made orthogonal by Löwdin's method, and our own script averages over energy, so counts and shares are approximate.", "A shell's centre is the mean energy of the middle 80% of its filled states, over all its element's atoms, and its marks are the means around their 10% and 90% points. Its count includes its share of the bonds, so a formally empty shell has one too.", "What a shell has below the lowest energy that is counted, as in the 2s bands of N, O and F, is left out, so its count can be short.", "Energies are from the valence-band top, and states are counted down to −12 eV. A shell may have gaps between its marks, so its centre is a mean and needn't be a level. Weight in a distant band can pull a mark far out, and the centre too.", "The shares of the highest filled and the lowest empty state are means over any states that are degenerate with them. Those within 0.3 eV can differ, since a flatter band nearby can outweigh that state.", "The rest of the states lies in shells that aren't named, such as most elements' outer s, or in no orbital, as between the atoms. Most metals' empty p shells aren't projected on, so their neighbours' counts and shares take in part of that weight.", "The empty d shell of Sr is projected on for the shares, and not for the counts.", "The d shell of Sr is wide enough to take in part of the neighbours' states, so its weight in the filled states can be too high.", "The remaining notes are on the crystal's structure and ground state.", "In our tests on oxides and fluorides of Cu or Ag that is beyond divalent, the gap in r²SCAN was typically 45 to 65% narrower than HSE06's, which may itself be too wide."], "values": {"filled_shells": {"Cu 3d": {"electrons_per_atom": 8.8, "centre_eV": -2.14, "lower_mark_eV": -4.7, "upper_mark_eV": -0.2}, "H 1s": {"electrons_per_atom": 0.3, "centre_eV": -5.7, "lower_mark_eV": -5.9, "upper_mark_eV": -5.5}, "F 2p": {"electrons_per_atom": 5.6, "centre_eV": -2.09, "lower_mark_eV": -4.6, "upper_mark_eV": -0.5}}, "shares_within_0.3_eV_of_the_valence_band_top_percent": {"F 2p": 53, "Cu 3d": 44, "the rest": 2}, "shares_within_0.3_eV_of_the_conduction_band_bottom_percent": {"F 2p": 50, "Cu 3d": 47, "Sr 4d": 1, "the rest": 3}, "shares_of_the_highest_filled_state_percent": {"F 2p": 65, "Cu 3d": 33, "Sr 4d": 1, "the rest": 1}, "shares_of_the_lowest_empty_state_percent": {"F 2p": 48, "Cu 3d": 48, "Sr 4d": 1, "the rest": 3}}, "structure": {"cell": {"a": 4.344, "b": 4.887, "c": 5.69, "alpha": 96.74, "beta": 112.47, "gamma": 89.71}, "sites": [["Sr", "1a", 0, 0, 0], ["Cu", "1g", 0, 0.5, 0.5], ["H", "1e", 0.5, 0.5, 0], ["F", "2i", 0.1184, 0.6111, 0.2634], ["F", "2i", 0.1951, 0.1914, 0.4686], ["F", "2i", 0.4595, 0.7137, 0.9321]], "relaxed_in": "r²SCAN", "starting_structure": "a calculated one from the Alexandria database"}, "ground_state": {"method": "r²SCAN", "program": "our DFT code", "energy_above_hull_meV_per_atom": 39, "magnetic_order": "none"}, "run_times": {"this_property": ["Our DFT code, r²SCAN single point with density of states, 2 runs (9 atoms, 150 k-points, 1,848-point k-mesh for the density of states): 23 to 37 s each on 16 vCPUs (Intel Xeon).", "Of these, the runs added for the analysis of the shells (methods run: r²SCAN) used 9.9 vCPU-minutes.", "Of these, the runs added for the analysis of the band edges (methods run: r²SCAN) used 6.1 vCPU-minutes.", "A calculation may also rest on runs that weren't added for it."]}}